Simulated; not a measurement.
{"formula": "Cr3AlB4", "space_group": "Pmmm", "property": "phonon-limited electrical resistivity", "method": {"name": "An attempt at harmonic phonons and their coupling to each spin's electrons by linear response in PBEsol, without spin–orbit coupling", "program": "dft", "known_error": "It leaves out magnons and disorder of the spins, and in our tests it gave 0.24 to 0.79 times the measured resistivities of seven magnets that are ordered at 300 K, and Fe's current a polarisation of 21%, against 77% measured in a film (arXiv:2412.20531)."}, "notes": ["It's in PBEsol since we don't run r²SCAN's linear response on magnets.", "The remaining notes are on the crystal's structure and ground state.", "r²SCAN can give a metal moments that are too large, or that the real one lacks, and can choose the wrong order."], "caution": "The crystal's structure or ground state is in some doubt; see the notes after the results.", "structure": {"cell": {"a": 2.971, "b": 2.923, "c": 8.041}, "sites": [["Cr", "1a", 0, 0, 0], ["Cr", "2r", 0, 0.5, 0.2988], ["Al", "1d", 0.5, 0, 0.5], ["B", "2s", 0.5, 0, 0.2226], ["B", "2t", 0.5, 0.5, 0.1075]], "relaxed_in": "r²SCAN", "starting_structure": "a measured one from the Crystallography Open Database"}, "values": {"resistivity_300K_microohm_cm": null}, "ground_state": {"method": "r²SCAN", "program": "dft", "energy_above_hull_meV_per_atom": 0, "magnetic_order": "antiferromagnetic", "kind_of_order_is_decided_in_this_method": false}, "notes_on_the_results": {"notes": ["No value is given. PBEsol loses its moments, so the response would be of another state than the ground state's. Either state may be the real one.", "The remaining notes are on the crystal's structure and ground state.", "The magnetic order is undecided, since the lowest states are too close to rank with confidence.", "In its magnetic order, a distortion shifts atoms by up to 0.02 Å, which is averaged out in the structure that is given."]}, "run_times": {"this_property": ["PBEsol single point, 2 runs (16 atoms): 12 s (64 k-points, spin-polarised) and 19 s (648 k-points) on 4 vCPUs (AMD EPYC).", "PBEsol single point (16 atoms, 648 k-points, spin-polarised): 14 s on 16 vCPUs (AMD EPYC).", "PBEsol relaxation (16 atoms, 320 k-points, 8 steps): 17 s on 16 vCPUs (AMD EPYC).", "Together these used 10 vCPU-minutes."]}}